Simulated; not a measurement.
{"conductor": "Ru (hcp)", "grain_boundary": "asymmetric 64° boundary (8 -9 1 12)/(3 2 -5 -18)", "guest": "C", "series": ["One C atom in each repeat of the asymmetric 64° boundary (8 -9 1 12)/(3 2 -5 -18) of Ru (hcp)"], "method_of_the_energies": "Plane-wave PAW DFT in our DFT code, at 0 K, without vibrations or spin–orbit coupling. The periodic cell has 288 atoms, and two boundaries about 16 Å apart, which an inversion makes alike. r²SCAN relaxed its atoms (to 0.015 eV/Å, on a coarser mesh, and without the program's test for saddles) and its third vector. The energies are single points on a mesh of 16 k-points in the whole zone, in a single layer along the normal, with a Gaussian smearing of 0.15 eV extrapolated to none, and with the search for lower electronic states on. Those in PBEsol and RPBE are on r²SCAN's structures, scaled evenly to each method's own bulk volume. The plane waves fade out smoothly around 540 eV in r²SCAN, 510 eV in PBEsol and 510 eV in RPBE. The segregation energy is the cost of moving the guest to the boundary from the perfect crystal, so a negative one favours the boundary. In the perfect crystal the guest has the lowest of 3 forms that r²SCAN relaxed, in holes that a learned potential proposed or in an atom's place. That cell is fixed, and has 144 sites and 66 k-points. Any of the host's atoms that are gained or lost count at the bulk's energy. The clean boundary has the same cutoffs and k-points.", "method_of_the_resistance": "Landauer transmission at zero bias between two semi-infinite perfect crystals, from plane-wave PAW DFT in our DFT code, in r²SCAN, PBEsol and LAK (the meta-GGA of Lebeda, Aschebrock and Kümmel), all on one structure. The junction's potential comes from a slab of 420 atoms, with about 15 Å or more of each crystal, k-points that span 38 Å or more, a Gaussian smearing of 0.1 eV and no search for lower electronic states. Each crystal's potential comes from a bulk run of its own. The plane waves fade out smoothly around 540 eV in r²SCAN, 510 eV in PBEsol and 570 eV in LAK. The conductance per area, G, is averaged over the electrons' energies at 300 K, with the atoms at rest, and is summed over 42 inequivalent k-points in r²SCAN, on a fixed mesh of 10×8. With G₁ and G₂ the perfect crystals' ballistic conductances, the specific resistance is 1/G − (1/G₁ + 1/G₂)/2, a formula that takes the arriving electrons' directions to be randomised. 1 fΩ m² is 10⁻¹⁵ Ω m². The junction is one boundary of the periodic cell, cut midway to the next on each side, and not relaxed again. The program's second, refined self-consistent run was left out.", "structure_found_by": "The clean boundary is the lowest that r²SCAN relaxed after a search on learned potentials. The learned potential PET-MAD relaxed one C atom in each of 186 of the boundary's holes, which gave 106 unlike sites that lie within 4 Å of its plane and beside a disturbed atom. This series takes that potential's three lowest, and others spread evenly over its ranks. This one was number 44 from the lowest, and r²SCAN relaxed it, with no annealing. The guests repeat with the cell.", "tests": "For three lone O and C atoms at such boundaries in Ru and Cu, finer meshes at the boundary changed the segregation energy by at most 0.025 eV (2.5%). A finer sum over k-points, with 15 Å of each crystal in place of 11, changed the added resistance by at most 3% of itself. Thicker grains weren't tested with a guest. Without one, grains about 1.7 times as thick changed the resistance by 7% in MoSi2, by 4% in Cu and by under 2% in seven other conductors. On 15 ordered grain boundaries in 11 conductors, 25 Å of each crystal in the slab changed the resistance by at most 0.5%. As a second code, SIESTA with TBtrans repeated 21 of our smaller general boundaries and faults in PBEsol, on the same structures and by the same formula. Of those, 9 had guests, and all were drawn at random. Our DFT code's whole resistance differed from SIESTA's by a median 0.9%, and by at most 19%.", "lab_check": "We found no usable measurement of what a known amount of an impurity adds to a boundary's resistance. On elemental metals' clean boundaries this method missed its lab check, as in earlier studies, since real polycrystals resisted up to several times as much. These energies haven't been compared with measurements.", "geometry": {"chosen": "At random, from the boundaries with unlike planes on the two sides that fit a small periodic cell, are turned by over 15° and lie over 10° from a symmetric one. It stands for a general boundary, but isn't a draw from a real film's.", "lower grain": {"plane": "(8 -9 1 12)", "along_x": "[-2 -5 7 -3]"}, "upper grain": {"plane": "(3 2 -5 -18)", "along_x": "[-5 -2 7 -3]"}, "disorientation_deg": 64, "that_smallest_equivalent_rotation's_axis_from_the_boundary's_normal_deg": 71, "largest_strain_of_either_grain_in_the_plane_percent": 0.09, "r²SCAN_lattice_constants_A": [2.704, 2.704, 4.262]}, "guests_per_nm2": 0.8, "segregation_energy_eV": {"r²SCAN": -0.73, "PBEsol": -0.74, "RPBE": -0.6}, "resistance": {"r²SCAN": {"specific_resistance_fOhm_m2": 0.727, "conductance_per_fOhm_m2": 0.7656, "perfect_crystal's_ballistic_conductance_per_fOhm_m2": {"lower grain": 1.69, "upper grain": 1.76}, "percent_of_channels_reflected": {"lower grain": 54.8, "upper grain": 56.6}, "percent_that_must_reflect_for_want_of_a_channel_at_the_same_wavevector_of_this_cell": {"lower grain": 2.0, "upper grain": 6.0}, "change_in_the_resistance_on_every_other_k_point_percent": -0.3}, "PBEsol": {"specific_resistance_fOhm_m2": 0.726, "conductance_per_fOhm_m2": 0.7641, "perfect_crystal's_ballistic_conductance_per_fOhm_m2": {"lower grain": 1.68, "upper grain": 1.75}, "percent_of_channels_reflected": {"lower grain": 54.6, "upper grain": 56.4}, "percent_that_must_reflect_for_want_of_a_channel_at_the_same_wavevector_of_this_cell": {"lower grain": 2.0, "upper grain": 6.0}, "change_in_the_resistance_on_every_other_k_point_percent": -0.2}, "LAK": {"specific_resistance_fOhm_m2": 0.735, "conductance_per_fOhm_m2": 0.7621, "perfect_crystal's_ballistic_conductance_per_fOhm_m2": {"lower grain": 1.7, "upper grain": 1.77}, "percent_of_channels_reflected": {"lower grain": 55.1, "upper grain": 56.9}, "percent_that_must_reflect_for_want_of_a_channel_at_the_same_wavevector_of_this_cell": {"lower grain": 2.0, "upper grain": 6.0}, "change_in_the_resistance_on_every_other_k_point_percent": -0.6}}, "its_range_across_methods_as_percent_of_their_mean": 1.2, "resistivity_that_one_such_boundary_across_a_line_every_10_nm_would_add_uOhm_cm": {"r²SCAN": 7.27, "PBEsol": 7.26, "LAK": 7.35}, "the_clean_boundary": {"r²SCAN_energy_J_m2": 2.11, "specific_resistance_fOhm_m2": {"r²SCAN": 0.692, "PBEsol": 0.692, "LAK": 0.699}}, "added_resistance": {"fOhm_m2": {"r²SCAN": 0.035, "PBEsol": 0.035, "LAK": 0.036}, "as_percent_of_the_clean": {"r²SCAN": 5.1, "PBEsol": 5.0, "LAK": 5.2}, "agreement": "Every method has the resistance rise.", "fOhm_m2_on_every_other_k_point": {"r²SCAN": 0.031, "PBEsol": 0.031, "LAK": 0.032}}, "the_boundary": {"about": "In r²SCAN, against the perfect crystal with as many atoms. An atom is disturbed if its dozen or so nearest neighbours lie, as a root mean square, over 0.26 Å from their places on either side. Those counts, the distances and the holes are of the host's atoms alone. A guest's neighbours reach to 1.25 times its shortest bond to another element, allowing for the atoms' sizes.", "guests": [{"height_over_the_boundary's_plane_A": 1.4, "neighbours_A": [["Ru", 1.97], ["Ru", 1.98], ["Ru", 2.05], ["Ru", 2.06], ["Ru", 2.3], ["Ru", 2.42]], "Voronoi_volume_A3": 9.3, "Bader_charge_e": -0.81}], "the_guest_in_the_bulk": {"sort": "an added atom", "neighbours_A": [["Ru", 2.0], ["Ru", 2.0], ["Ru", 2.0], ["Ru", 2.0], ["Ru", 2.0], ["Ru", 2.0]], "Voronoi_volume_A3": 8.0, "Bader_charge_e": -0.9}, "farthest_that_a_host_atom_moved_A": 0.48, "with_the_guests": {"repeat's_area_A2": 124.5, "excess_volume_A3_per_A2": 0.32, "disturbed_atoms_per_nm2": 34.5, "thickness_of_their_layer_A": 5.4, "change_in_pairs_within_3.24_A_per_nm2": {"Ru–Ru": -16.1}, "shortest_distances_A": {"Ru–Ru": {"here": 2.34, "in_the_bulk": 2.64}}, "roomiest_hole's_distance_to_its_atoms_A": {"here": 2.23, "in_the_bulk": 1.89}}, "clean": {"repeat's_area_A2": 124.5, "excess_volume_A3_per_A2": 0.28, "disturbed_atoms_per_nm2": 32.9, "thickness_of_their_layer_A": 5.3, "change_in_pairs_within_3.24_A_per_nm2": {"Ru–Ru": -15.3}, "shortest_distances_A": {"Ru–Ru": {"here": 2.32, "in_the_bulk": 2.64}}, "roomiest_hole's_distance_to_its_atoms_A": {"here": 2.22, "in_the_bulk": 1.89}}}, "structure": {"repeat_in_the_plane_A": [[10.6408, 0.0, 0.0], [1.3638, 11.6981, 0.0]], "lower_crystal": {"fills_the_heights_below_A": 0.0, "vectors_A": [[-10.6408, 0.0, 0.0], [-1.3638, -11.6981, 0.0], [2.4041, -1.2175, 0.2169]], "atoms_A": [["Ru", 1.792, 7.584, -2.567], ["Ru", 1.282, 7.027, -0.036]]}, "atoms_between_A": [["Ru", 10.721, 4.668, 0.038], ["Ru", 3.683, 5.819, 0.178], ["Ru", 2.484, 3.445, 0.237], ["Ru", 6.094, 4.585, 0.385], ["Ru", 4.888, 2.226, 0.469], ["Ru", 8.489, 3.37, 0.626], ["Ru", 7.291, 1.015, 0.699], ["Ru", 10.877, 2.152, 0.821], ["Ru", 11.054, 11.501, 0.89], ["Ru", 2.668, 0.931, 1.062], ["Ru", 2.846, 10.292, 1.139], ["Ru", 6.42, 11.42, 1.28], ["Ru", 5.229, 9.064, 1.338], ["Ru", 8.838, 10.205, 1.483], ["Ru", 7.628, 7.861, 1.571], ["Ru", 11.24, 9.012, 1.695], ["Ru", 10.034, 6.629, 1.768], ["Ru", 3.011, 7.767, 1.892], ["Ru", 1.807, 5.426, 1.978], ["Ru", 4.21, 4.184, 2.136], ["Ru", 5.403, 6.555, 2.143], ["Ru", 7.786, 5.33, 2.33], ["Ru", 6.599, 2.957, 2.439], ["Ru", 10.224, 4.1, 2.564], ["Ru", 9.014, 1.734, 2.652], ["Ru", 1.96, 2.901, 2.761], ["Ru", 0.761, 0.537, 2.832], ["Ru", 4.415, 1.662, 3.039], ["Ru", 4.562, 11.029, 3.126], ["Ru", 6.773, 0.465, 3.306], ["Ru", 6.953, 9.808, 3.313], ["Ru", 10.548, 10.897, 3.439], ["Ru", 9.348, 8.589, 3.495], ["Ru", 1.135, 7.407, 3.642], ["Ru", 2.331, 9.725, 3.742], ["Ru", 4.704, 8.522, 3.87], ["Ru", 3.503, 6.198, 3.976], ["Ru", 7.126, 7.249, 4.111], ["Ru", 5.932, 4.916, 4.175], ["Ru", 9.487, 6.134, 4.241], ["Ru", 8.323, 3.703, 4.308], ["Ru", 1.318, 4.868, 4.515], ["Ru", 3.635, 3.722, 4.544], ["Ru", 10.736, 2.546, 4.656], ["Ru", 2.477, 1.248, 4.71], ["Ru", 6.134, 2.399, 5.025], ["Ru", 8.544, 1.115, 5.177], ["Ru", 4.872, 0.117, 5.235], ["Ru", 8.669, 10.498, 5.312], ["Ru", 0.3, 0.03, 5.316], ["Ru", 11.04, 9.399, 5.585], ["Ru", 6.392, 9.202, 5.711], ["Ru", 4.014, 10.438, 5.747], ["Ru", 2.918, 8.076, 5.817], ["Ru", 5.244, 6.872, 5.83], ["Ru", 11.271, 6.933, 6.026], ["Ru", 8.93, 7.955, 6.051], ["Ru", 10.015, 4.616, 6.129], ["Ru", 7.487, 5.505, 6.215], ["Ru", 3.973, 2.492, 6.527], ["Ru", 3.139, 5.42, 6.571], ["Ru", 8.273, 2.96, 6.743], ["Ru", 1.554, 3.362, 6.828], ["Ru", 2.031, 0.777, 7.131], ["Ru", 6.785, 0.505, 7.156], ["Ru", 1.922, 10.31, 7.507], ["Ru", 10.108, 1.103, 7.518], ["Ru", 7.006, 7.583, 7.624], ["Ru", 6.081, 3.108, 7.685], ["Ru", 6.477, 10.261, 7.872], ["Ru", 4.465, 8.241, 7.992], ["Ru", 0.935, 5.719, 8.009], ["Ru", 5.455, 5.617, 8.109], ["Ru", 10.732, 8.439, 8.128], ["Ru", 4.49, 0.968, 8.379], ["C", 0.637, 2.418, 8.394], ["Ru", 9.796, 3.842, 8.508], ["Ru", 10.093, 10.913, 8.544], ["Ru", 9.096, 6.38, 8.721], ["Ru", 3.683, 3.668, 8.732], ["Ru", 4.114, 10.687, 8.889], ["Ru", 7.982, 1.863, 9.093], ["Ru", 3.148, 6.216, 9.123], ["Ru", 8.416, 9.002, 9.233], ["Ru", 7.388, 4.435, 9.504], ["Ru", 2.079, 1.657, 9.518], ["Ru", 2.393, 8.73, 9.559], ["Ru", 7.746, 11.554, 9.703], ["Ru", 1.408, 4.126, 9.929], ["Ru", 1.664, 11.334, 9.934], ["Ru", 6.647, 6.979, 10.013], ["Ru", 5.627, 2.454, 10.179], ["Ru", 11.276, 6.798, 10.24], ["Ru", 5.977, 9.543, 10.349], ["Ru", 10.291, 2.16, 10.454], ["Ru", 4.949, 5.024, 10.606], ["Ru", 10.624, 9.345, 10.614], ["Ru", 3.966, 0.409, 10.853], ["Ru", 9.575, 4.813, 10.868], ["Ru", 4.288, 7.612, 10.982], ["Ru", 8.574, 0.201, 11.054], ["Ru", 8.9, 7.358, 11.259], ["Ru", 3.282, 3.031, 11.292], ["Ru", 3.576, 10.166, 11.403], ["Ru", 7.87, 2.799, 11.525], ["Ru", 2.545, 5.625, 11.666], ["Ru", 8.204, 9.921, 11.712], ["Ru", 1.527, 1.012, 11.917], ["Ru", 7.19, 5.36, 11.97], ["Ru", 1.855, 8.192, 12.083], ["Ru", 6.17, 0.806, 12.168], ["Ru", 0.815, 3.616, 12.356], ["Ru", 6.483, 7.958, 12.394], ["Ru", 11.818, 10.755, 12.509], ["Ru", 5.481, 3.392, 12.626], ["Ru", 10.775, 6.206, 12.745], ["Ru", 5.806, 10.503, 12.814], ["Ru", 9.754, 1.628, 12.963], ["Ru", 4.77, 5.978, 13.045], ["Ru", 10.096, 8.771, 13.16], ["Ru", 3.762, 1.39, 13.28], ["Ru", 9.071, 4.214, 13.402], ["Ru", 4.091, 8.538, 13.473], ["Ru", 9.408, 11.34, 13.599], ["Ru", 3.061, 3.992, 13.705], ["Ru", 8.38, 6.794, 13.829], ["Ru", 3.402, 11.107, 13.91], ["Ru", 7.359, 2.223, 14.056], ["Ru", 2.371, 6.566, 14.124], ["Ru", 7.697, 9.365, 14.263], ["Ru", 1.348, 1.993, 14.346], ["Ru", 6.661, 4.813, 14.488], ["Ru", 1.679, 9.137, 14.548], ["Ru", 5.644, 0.236, 14.699], ["Ru", 0.659, 4.584, 14.784], ["Ru", 5.974, 7.384, 14.919], ["Ru", 10.269, 0.006, 14.974], ["Ru", 4.949, 2.821, 15.14], ["Ru", 10.61, 7.158, 15.207], ["Ru", 5.291, 9.956, 15.356], ["Ru", 9.585, 2.591, 15.416], ["Ru", 4.258, 5.403, 15.581], ["Ru", 9.926, 9.722, 15.639], ["Ru", 3.228, 0.831, 15.783]], "upper_crystal": {"fills_the_heights_above_A": 15.821, "vectors_A": [[-10.6408, 0.0, 0.0], [-1.3638, -11.6981, 0.0], [-1.0267, -4.5604, 0.2167]], "atoms_A": [["Ru", 3.234, 0.838, 15.785], ["Ru", 2.038, -0.582, 13.907]]}}, "run_times": ["relaxations of the guest in the boundary's holes, on the learned potential PET-MAD (288 atoms): 1,376 s on 32 vCPUs (AMD EPYC).", "r²SCAN relaxation of the boundary with its guest, in our DFT code (288 atoms): 28 s on one H200.", "r²SCAN single points of the grains' perfect crystals, in our DFT code, 2 runs (2 atoms): 10 to 17 s each on one H200.", "r²SCAN relaxation of the clean boundary, in our DFT code (286 atoms): 11 s on one H200.", "relaxations of the guest in the perfect crystal's holes, on the learned potential PET-MAD (145 atoms): 63 s on 16 vCPUs (Intel Xeon).", "r²SCAN relaxation of the guest in the perfect crystal, in our DFT code, 3 runs (144 to 145 atoms): 190 to 307 s each on 16 vCPUs (AMD EPYC).", "r²SCAN single point of the perfect supercell, in our DFT code (144 atoms): 56 s on 16 vCPUs (AMD EPYC).", "r²SCAN single point of the guest in the perfect crystal, in our DFT code (145 atoms): 96 s on one H200.", "r²SCAN single point of the perfect supercell, in our DFT code (144 atoms): 72 s on one H200.", "PBEsol relaxation of the bulk, in our DFT code (2 atoms): 8 s on 16 vCPUs (AMD EPYC).", "PBEsol single point of the guest in the perfect crystal, in our DFT code (145 atoms): 54 s on one H200.", "PBEsol single point of the perfect supercell, in our DFT code (144 atoms): 40 s on one H200.", "RPBE relaxation of the bulk, in our DFT code (2 atoms): 9 s on 16 vCPUs (AMD EPYC).", "RPBE single point of the guest in the perfect crystal, in our DFT code (145 atoms): 67 s on one H200.", "RPBE single point of the perfect supercell, in our DFT code (144 atoms): 44 s on one H200.", "r²SCAN single point of the bicrystal with its guests, in our DFT code (288 atoms): 132 s on one H200.", "PBEsol single point of the bicrystal with its guests, in our DFT code (288 atoms): 61 s on one H200.", "PBEsol single points of the grains' perfect crystals, in our DFT code (2 atoms): 16 s on one H200.", "RPBE single point of the bicrystal with its guests, in our DFT code (288 atoms): 59 s on one H200.", "RPBE single points of the grains' perfect crystals, in our DFT code (2 atoms): 11 s on one H200.", "r²SCAN single point of the bicrystal, in our DFT code (286 atoms): 116 s on one H200.", "PBEsol single point of the bicrystal, in our DFT code (286 atoms): 81 s on one H200.", "RPBE single point of the bicrystal, in our DFT code (286 atoms): 64 s on one H200.", "r²SCAN transmission in our DFT code, 2 runs (419 to 420 atoms): 437 to 449 s each on one H200.", "PBEsol transmission in our DFT code, 2 runs (419 to 420 atoms): 388 to 399 s each on one H200.", "LAK transmission in our DFT code, 2 runs (419 to 420 atoms): 481 to 487 s each on one H200.", "r²SCAN relaxation of the boundary with its guests taken out again, in our DFT code (286 atoms): 23 s on one H200."]}